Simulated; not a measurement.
{"formula": "F", "space_group": "Cmce", "property": "orbital make-up of the electronic states", "method": {"name": "r²SCAN+rVV10, with Löwdin's projections of the states", "program": "our DFT code", "known_error": "In our tests on 61 crystals, our DFT code and VASP agreed within 0.05 eV on a centre and 1 point on a share nine times in ten, but another choice of orbitals often changes a share by 10 to 60% of itself, and typically moves a centre by 0.1 eV, or by 0.3 for an early metal's d and 0.7 for a metal's p."}, "notes": ["Our DFT code projects the states on free atoms' orbitals, made orthogonal by Löwdin's method, and our own script averages over energy, so counts and shares are approximate.", "A shell's centre is the mean energy of the middle 80% of its filled states, over all its element's atoms, and its marks are the means around their 10% and 90% points. Its count includes its share of the bonds, so a formally empty shell has one too.", "What a shell has below the lowest energy that is counted, as in the 2s bands of N, O and F, is left out, so its count can be short.", "Energies are from the valence-band top, and states are counted down to −12 eV. A shell may have gaps between its marks, so its centre is a mean and needn't be a level. Weight in a distant band can pull a mark far out, and the centre too.", "The shares of the highest filled and the lowest empty state are means over any states that are degenerate with them. Those within 0.3 eV can differ, since a flatter band nearby can outweigh that state.", "The rest of the states lies in shells that aren't named, such as most elements' outer s, or in no orbital, as between the atoms.", "The remaining notes are on the crystal's structure and ground state.", "In a crystal of molecules, the gap in r²SCAN+rVV10 was typically 35 to 45% narrower than by G₀W₀ in our tests."], "values": {"filled_shells": {"F 2p": {"electrons_per_atom": 4.9, "centre_eV": -2.77, "lower_mark_eV": -6.2, "upper_mark_eV": -0.1}}, "shares_within_0.3_eV_of_the_valence_band_top_percent": {"F 2p": 100}, "shares_within_0.3_eV_of_the_conduction_band_bottom_percent": {"F 2p": 94, "the rest": 6}, "shares_of_the_highest_filled_state_percent": {"F 2p": 100}, "shares_of_the_lowest_empty_state_percent": {"F 2p": 93, "the rest": 7}}, "structure": {"cell": {"a": 4.928, "b": 3.247, "c": 6.503}, "sites": [["F", "8f", 0, 0.0958, 0.0965]], "relaxed_in": "r²SCAN+rVV10", "starting_structure": "a measured one from the Crystallography Open Database"}, "ground_state": {"method": "r²SCAN+rVV10", "program": "our DFT code", "energy_above_hull_meV_per_atom": 0, "magnetic_order": "none"}, "notes_on_the_results": {"notes": ["The remaining notes are on the crystal's structure and ground state.", "Its volume ends 19% smaller than in the measured structure from which it began. The calculation leaves out thermal and zero-point expansion.", "The crystal's relaxation began in space group C2/c with 4 atoms in the primitive cell, and ended within 0.03 Å of the higher symmetry of space group Cmce."]}, "run_times": {"this_property": ["Our DFT code, r²SCAN+rVV10 single point with density of states (4 atoms, 324 k-points, 3,600-point k-mesh for the density of states): 8 s on 16 vCPUs (AMD EPYC)."]}}